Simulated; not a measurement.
{"material": "amorphous ZrO₂", "defect": "interstitial Ni", "method": "These results are calculated by density functional theory, in the hybrid HSE06 unless a key names another functional. The film is modelled by 6 periodic cells, with no surface, which were chosen from 12 for a low energy and a wide gap. First the learned potential PET-MAD-S 1.6 quenched them from the melt at about 70 K/ps, with springs to keep hot anions from pairing. r²SCAN then aged each by keeping whichever of over 100 local disturbances lowered it, and r²SCAN+rVV10 relaxed it to zero stress. Plain r²SCAN then relaxed its atoms once more. Each site is a random hollow of a cell. The film only relaxes about the defect, and isn't melted or annealed with it, so an impurity that was there during growth may be bonded otherwise. The search can move the defect by a bond or more, and to another place at each charge. Our plane-wave PAW DFT code relaxed each charge at fixed volume and spin, first in r²SCAN (500 eV) from distorted starts and from the neighbouring charges' structures, and then in HSE06 (450 eV) from the best of those, and at some sites also from the bond that two holes make in the cell with nothing added, at Γ. Spin–orbit coupling and zero-point motion are left out. Charged cells have Kumagai and Oba's correction, and vertical levels that of Gake et al., both in our own code, with the film's dielectric constants from perturbation theory in r²SCAN, at Γ in one to three of its cells. A carrier that is trapped away from the defect gets a point charge of its own, even in a neutral cell. Where such a neutral has one pair and no spin, the defect's point charge is shifted by the dipole of the ions' moves. With a distant carrier the correction is rough, and can be off by more than the error stated below.", "known_error": "In our tests, mostly on vacancies, H and main-group guests in oxides and nitrides, a site's thermodynamic level in HSE06 moved by 0.05 eV in VASP at the same structures (root mean square), by 0.2 in a cell four times as large, and by 0.2 with 60% more starts, which moved a mean of six sites by 0.1. Most hardly moved, and a few by 1 eV or more. Those starts moved HSE06's vertical levels by 0.4 eV, and formation energies in both HSE06 and r²SCAN by 0.2, apart from two sites in Si₃N₄. Where we compared them, HSE06's gaps of such cells lay from about 1.5 eV under measured ones (SiO₂ and AlN) to about 1 over (Nb₂O₅), so whether a level near an edge is in a real film's gap isn't settled.", "check_against_measurements": "In HSE06, eleven vertical levels in amorphous oxides were 0.9 eV from measured absorption, photoemission and detrapping energies (root mean square), which misses our bar of 0.6, though an absorption also has the attraction that these leave out. The error in a change was 1.2 eV, against 2.1 for predicting none. HSE06's thermodynamic levels in two silicate glasses failed against redox potentials in melts: under 80% of pairs were in order, and changes were worse than predicting none. A melt compensates each charge and these cells don't, and the errors follow the defect's charge, by about 1 eV for each unit.", "definitions": "A level is the Fermi level at which two relaxed charges are equal in energy, whatever barrier lies between them. A vertical level keeps the atoms of its first charge, and has no attraction between electron and hole. Each method's edges are its own highest filled and lowest empty levels of the same cell with nothing added. They can be tail states, and they and the film's own traps can lie on the miscoordinated atoms that a fast quench leaves. U is the level at which a charge gains an electron less that at which it loses one. It is given only at sites where every carrier is on or beside the defect, and the spin on the Ni changes in both steps with no bond between anions made or broken, so its mean needn't be the difference of the mean levels. A carrier counts as spread if under about half of it lies in a sphere of 15 atoms' volume. So small a cell can't hold a shallow, hydrogen-like state. A state with no unpaired electron is spin-restricted. Some vertical levels' final states were also tried with two unpaired electrons, of parallel or opposed spins, and the lowest that is on or beside the defect counts. Each method has its own state of each charge, which is the lowest that it found before any correction, except that one with a spread carrier has to be 0.7 eV lower to count, and one with a carrier trapped elsewhere 0.5 eV. Charges that weren't tried can be lower, as the film itself can trap further carriers. A bond is any contact within 0.45 Å of the covalent radii's sum that no third atom bridges at over 80°. But two cations, or two anions, that have two N or O neighbours in common count as bonded only if they share a filled orbital near the gap. Formation energies have the Fermi level at the method's own valence edge, and exchange atoms with fcc Ni. They leave out what the glass itself gained, where undoing the defect shows a gain. If the Ni held all the change, its formal valence would be the charge. An atom's spin or share is that in its Voronoi cell. Where a state lists contacts between the film's cations, two that have an N or O neighbour in common appear only if they share a filled orbital near the gap. A real bond can be missing from that list.", "charges_tried": ["+4", "+3", "+2", "+1", "0"], "site": "5 of 6", "place_angstrom": [5.54, 1.68, 0.46], "the_host_cells_atoms_by_number_of_bonds_in_r2scan": {"O": {"2": 2, "3": 42, "4": 27, "5": 1}, "Zr": {"5": 1, "6": 13, "7": 16, "8": 6}}, "structure_before_relaxing_made_from_the_r2scan_host": {"lattice_angstrom": [[11.204, 0.225, 0.148], [0.222, 10.818, -0.21], [0.147, -0.21, 11.094]], "positions_angstrom": {"O1": [10.89, 10.2, 6.5], "O2": [0.36, 4.47, 8.98], "O3": [2.7, 1.7, 4.26], "O4": [1.97, 10.28, 7.81], "O5": [10.08, 2.82, 10.54], "O6": [5.48, 2.83, 4.78], "O7": [5.04, 0.45, 3.21], "O8": [6.17, 8.89, 4.09], "O9": [1.92, 9.09, 10.5], "O10": [4.14, 3.15, 9.76], "O11": [0.84, 1.11, 2.37], "O12": [7.77, 1.85, 2.73], "O13": [2.63, 1.55, 0.39], "O14": [1.19, 3.8, 0.32], "O15": [4.67, 7.08, 9.78], "O16": [3.24, 2.9, 6.46], "O17": [1.28, 7.68, 4.29], "O18": [2.52, 5.21, 7.84], "O19": [7.47, 0.06, 6.06], "O20": [2.7, 5.44, 1.47], "O21": [10.28, 1.81, 4.56], "O22": [6.87, 7.38, 0.7], "O23": [0.3, 4.13, 6.04], "O24": [10.19, 2.56, 7.76], "O25": [10.8, 9.93, 1.43], "O26": [4.38, 7.54, 1.71], "O27": [7.12, 6.85, 3.22], "O28": [11.03, 7.25, 10.78], "O29": [4.79, 0.23, 5.97], "O30": [9.69, 4.94, 4.52], "O31": [9.7, 10.87, 9.05], "O32": [9.7, 5.46, 0.85], "O33": [10.07, 2.91, 2.05], "O34": [9.14, 7.84, 1.9], "O35": [2.51, 10.11, 5.38], "O36": [2.15, 5.13, 4.26], "O37": [9.0, 8.88, 10.55], "O38": [9.23, 0.97, 0.76], "O39": [6.36, 2.26, 7.9], "O40": [8.51, 8.19, 6.68], "O41": [6.8, 10.05, 9.03], "O42": [8.43, 10.26, 3.4], "O43": [9.81, 7.74, 4.38], "O44": [4.18, 0.34, 8.48], "O45": [7.2, 5.64, 5.64], "O46": [0.42, 6.78, 6.59], "O47": [3.89, 7.79, 4.62], "O48": [4.35, 9.53, 10.66], "O49": [1.83, 1.82, 8.64], "O50": [10.95, 10.18, 3.94], "O51": [1.6, 7.66, 1.62], "O52": [2.91, 10.03, 2.82], "O53": [8.48, 4.42, 7.31], "O54": [7.82, 2.66, 5.45], "O55": [4.72, 5.53, 3.45], "O56": [4.66, 5.13, 5.95], "O57": [5.74, 7.42, 6.9], "O58": [7.32, 7.23, 9.29], "O59": [0.99, 1.46, 6.32], "O60": [2.79, 7.69, 7.61], "O61": [0.53, 0.34, 10.2], "O62": [7.14, 1.96, 10.75], "O63": [0.31, 8.46, 8.47], "O64": [6.81, 9.99, 0.74], "O65": [9.6, 6.25, 8.82], "O66": [7.54, 4.67, 2.09], "O67": [2.15, 6.25, 10.26], "O68": [5.98, 4.94, 8.21], "O69": [3.77, 3.03, 2.38], "O70": [11.19, 6.23, 2.79], "O71": [7.97, 4.44, 10.28], "O72": [5.27, 4.54, 0.44], "Zr73": [6.42, 3.89, 6.37], "Zr74": [3.07, 7.94, 0.08], "Zr75": [6.74, 1.24, 4.27], "Zr76": [5.82, 5.89, 1.76], "Zr77": [6.13, 8.51, 10.31], "Zr78": [9.62, 4.12, 9.04], "Zr79": [8.42, 3.24, 0.89], "Zr80": [3.2, 1.03, 2.34], "Zr81": [0.26, 2.06, 0.53], "Zr82": [7.96, 0.06, 10.62], "Zr83": [11.11, 0.8, 8.26], "Zr84": [11.08, 8.49, 2.81], "Zr85": [0.84, 6.49, 8.65], "Zr86": [8.92, 6.85, 10.73], "Zr87": [10.99, 9.47, 10.43], "Zr88": [6.07, 3.49, 9.68], "Zr89": [9.68, 0.8, 2.75], "Zr90": [4.27, 6.28, 7.85], "Zr91": [3.67, 3.69, 4.51], "Zr92": [6.09, 0.3, 7.6], "Zr93": [0.67, 5.75, 0.69], "Zr94": [7.34, 8.83, 2.36], "Zr95": [0.93, 0.61, 4.47], "Zr96": [1.55, 3.49, 7.53], "Zr97": [9.26, 9.5, 5.44], "Zr98": [7.84, 6.55, 7.5], "Zr99": [3.29, 3.73, 0.51], "Zr100": [2.96, 0.88, 6.88], "Zr101": [2.69, -0.08, 9.9], "Zr102": [9.7, 3.31, 5.79], "Zr103": [1.42, 8.63, 6.53], "Zr104": [9.01, 5.92, 2.86], "Zr105": [5.75, 6.85, 4.9], "Zr106": [2.85, 6.77, 3.14], "Zr107": [4.32, 9.78, 4.24], "Zr108": [0.25, 5.83, 4.84], "Ni109": [5.54, 1.68, 0.46]}}, "gap_in_hse06_ev": 5.26, "gap_in_r2scan_ev": 4.09, "levels": [{"charges": "+4/+3", "above_valence_edge_in_hse06_ev": 1.56, "below_conduction_edge_in_hse06_ev": 3.7, "above_valence_edge_in_r2scan_ev": 0.23, "notes_on_hse06": ["Here a carrier lies mainly on the film's atoms beyond the defect's first neighbours at charge +4, in a trap that the film has anyway or that the defect made."]}, {"charges": "+3/+2", "above_valence_edge_in_hse06_ev": 0.56, "below_conduction_edge_in_hse06_ev": 4.7, "above_valence_edge_in_r2scan_ev": 0.3}, {"charges": "+2/+1", "above_valence_edge_in_hse06_ev": 3.11, "below_conduction_edge_in_hse06_ev": 2.15, "above_valence_edge_in_r2scan_ev": 2.21}, {"charges": "+1/0", "above_valence_edge_in_hse06_ev": 4.54, "below_conduction_edge_in_hse06_ev": 0.72, "above_valence_edge_in_r2scan_ev": 3.29}, {"charges": "+4/+2", "above_valence_edge_in_hse06_ev": 1.06, "below_conduction_edge_in_hse06_ev": 4.2, "above_valence_edge_in_r2scan_ev": 0.26, "notes_on_hse06": ["Here a carrier lies mainly on the film's atoms beyond the defect's first neighbours at charge +4, in a trap that the film has anyway or that the defect made."]}], "vertical_levels": [{"from_charge": "+3", "to_charge": "+2", "above_valence_edge_in_hse06_ev": 1.78, "below_conduction_edge_in_hse06_ev": 3.48}, {"from_charge": "+2", "to_charge": "+1", "above_valence_edge_in_hse06_ev": 4.19, "below_conduction_edge_in_hse06_ev": 1.07}, {"from_charge": "+1", "to_charge": "+2", "above_valence_edge_in_hse06_ev": 1.87, "below_conduction_edge_in_hse06_ev": 3.39}, {"from_charge": "0", "to_charge": "+1", "above_valence_edge_in_hse06_ev": 3.37, "below_conduction_edge_in_hse06_ev": 1.89}], "u_by_charge_in_hse06_ev": {"+2": 2.55, "+1": 1.43}, "states_in_hse06": [{"charge": "+4", "unpaired_electrons": 2, "carriers": "some trapped elsewhere in the film", "lowest_of_the_charges_tried_at_fermi_levels": "below 1.06 eV", "formation_energy_in_r2scan_ev": -3.89, "correction_included_in_hse06_ev": 1.83, "bonds_of_the_added_Ni": "O at 1.94, O at 1.96, O at 1.97, O at 2.02 Å", "new_bonds_between_anions": ["O9–O63 at 1.43 Å"], "atoms_with_most_spin": [{"atom": "Ni109", "spin": 1.73}], "trapped_pairs": [{"what": "two holes, in a new bond", "mainly_on": [{"atom": "O9", "from_the_added_atom_angstrom": 6.1, "bonds": "O at 1.43, Zr at 2.24, Zr at 2.27, Zr at 2.31 Å"}, {"atom": "O63", "from_the_added_atom_angstrom": 7.2, "bonds": "O at 1.43, Zr at 2.20, Zr at 2.23, Zr at 2.54 Å"}]}], "other_minima": [{"uncorrected_energy_over_this_in_hse06_ev": 0.82, "unpaired_electrons": 4}, {"uncorrected_energy_over_this_in_hse06_ev": 0.84, "unpaired_electrons": 2}, {"uncorrected_energy_over_this_in_hse06_ev": 1.06, "unpaired_electrons": 2}, {"uncorrected_energy_over_this_in_hse06_ev": 1.75, "unpaired_electrons": 0, "carriers": "on or beside the defect"}], "unpaired_electrons_tried_in_either_method": [0, 2, 4], "starts": {"HSE06": 5, "r²SCAN": 23}, "largest_force_ev_per_angstrom": 0.037, "relaxed_positions_of_atoms_that_moved_over_0.15_angstrom": {"O2": [0.34, 4.34, 9.04], "O4": [2.05, 10.33, 7.68], "O7": [5.1, 0.57, 3.12], "O9": [1.85, 8.84, 9.84], "O12": [7.62, 1.77, 2.66], "O18": [2.4, 5.32, 7.84], "O23": [0.22, 4.24, 6.21], "O25": [10.94, 9.93, 1.51], "O26": [4.36, 7.43, 1.57], "O31": [9.79, 10.74, 9.03], "O33": [10.0, 2.77, 2.02], "O35": [2.55, 10.18, 5.25], "O38": [9.24, 0.73, 0.73], "O46": [0.43, 6.97, 6.71], "O47": [3.95, 7.83, 4.48], "O48": [4.13, 9.45, 10.63], "O52": [3.08, 9.99, 2.63], "O60": [3.14, 7.82, 7.27], "O62": [7.0, 1.81, 11.01], "O63": [0.88, 8.51, 8.83], "O71": [7.94, 4.27, 10.27], "Zr74": [3.04, 7.79, 0.04], "Zr75": [6.73, 1.22, 4.47], "Zr80": [3.01, 1.08, 2.32], "Zr82": [8.0, 0.0, 10.46], "Zr85": [0.63, 6.3, 8.67], "Zr87": [10.88, 9.53, 10.64], "Zr101": [2.72, -0.01, 9.77], "Zr103": [1.64, 8.65, 6.42], "Ni109": [6.14, 1.08, 1.56]}}, {"charge": "+3", "unpaired_electrons": 3, "carriers": "on or beside the defect", "formation_energy_in_r2scan_ev": -3.66, "correction_included_in_hse06_ev": 1.18, "bonds_of_the_added_Ni": "O at 1.83, O at 1.88, O at 1.94, O at 2.03, O at 2.10 Å", "atoms_with_most_spin": [{"atom": "Ni109", "spin": 2.07}, {"atom": "O12", "spin": 0.36, "from_the_added_atom_angstrom": 1.8, "bonds": "Ni at 1.83, Zr at 2.14, Zr at 2.46, Zr at 2.62 Å"}, {"atom": "O69", "spin": 0.17, "from_the_added_atom_angstrom": 1.9, "bonds": "Ni at 1.88, Zr at 2.09, Zr at 2.11 Å"}, {"atom": "O64", "spin": 0.17, "from_the_added_atom_angstrom": 1.9, "bonds": "Ni at 1.94, Zr at 2.22, Zr at 2.30, Zr at 2.33 Å"}], "other_minima": [{"uncorrected_energy_over_this_in_hse06_ev": -0.25, "unpaired_electrons": 1, "carriers": "some trapped elsewhere in the film"}, {"uncorrected_energy_over_this_in_hse06_ev": -0.25, "unpaired_electrons": 3, "carriers": "some trapped elsewhere in the film"}, {"uncorrected_energy_over_this_in_hse06_ev": 0.02, "unpaired_electrons": 1}, {"uncorrected_energy_over_this_in_hse06_ev": 0.11, "unpaired_electrons": 1}, {"uncorrected_energy_over_this_in_hse06_ev": 1.35, "unpaired_electrons": 1, "carriers": "some trapped elsewhere in the film"}, {"uncorrected_energy_over_this_in_hse06_ev": 2.35, "unpaired_electrons": 3, "carriers": "some trapped elsewhere in the film"}], "unpaired_electrons_tried_in_either_method": [1, 3], "starts": {"HSE06": 7, "r²SCAN": 27}, "largest_force_ev_per_angstrom": 0.018, "relaxed_positions_of_atoms_that_moved_over_0.15_angstrom": {"O3": [2.66, 1.95, 3.94], "O12": [7.38, 1.85, 2.61], "O13": [2.39, 1.54, 0.32], "O20": [2.65, 5.18, 1.63], "O22": [6.83, 7.55, 0.75], "O62": [7.0, 1.88, 10.96], "O64": [6.78, 10.26, 0.83], "O69": [4.47, 2.3, 1.52], "O72": [5.2, 4.65, 0.36], "Zr75": [6.66, 1.2, 4.51], "Zr80": [3.03, 0.96, 2.23], "Zr82": [8.07, 0.07, 10.49], "Zr91": [3.66, 3.79, 4.76], "Zr99": [3.3, 3.64, 0.38], "Ni109": [6.01, 1.22, 1.57]}}, {"charge": "+2", "unpaired_electrons": 2, "carriers": "on or beside the defect", "lowest_of_the_charges_tried_at_fermi_levels": "above 1.06 eV and below 3.11 eV", "formation_energy_in_r2scan_ev": -3.36, "correction_included_in_hse06_ev": 0.7, "bonds_of_the_added_Ni": "O at 1.95, O at 1.96, O at 1.98, O at 2.02 Å", "atoms_with_most_spin": [{"atom": "Ni109", "spin": 1.73}], "unpaired_electrons_tried_in_either_method": [0, 2], "starts": {"HSE06": 2, "r²SCAN": 14}, "largest_force_ev_per_angstrom": 0.042, "relaxed_positions_of_atoms_that_moved_over_0.15_angstrom": {"O10": [4.14, 2.88, 9.92], "O12": [7.59, 1.77, 2.71], "O52": [3.06, 9.92, 2.68], "O62": [6.95, 1.79, 11.04], "O68": [5.85, 4.84, 8.27], "O71": [7.91, 4.17, 10.25], "Zr75": [6.7, 1.23, 4.49], "Zr80": [2.96, 1.02, 2.39], "Zr82": [8.07, 0.01, 10.48], "Zr95": [0.79, 0.61, 4.59], "Ni109": [6.13, 1.06, 1.59]}}, {"charge": "+1", "unpaired_electrons": 1, "carriers": "on or beside the defect", "lowest_of_the_charges_tried_at_fermi_levels": "above 3.11 eV and below 4.54 eV", "formation_energy_in_r2scan_ev": -1.16, "correction_included_in_hse06_ev": 0.26, "bonds_of_the_added_Ni": "O at 1.96, O at 2.04, O at 2.06 Å", "atoms_with_most_spin": [{"atom": "Ni109", "spin": 1.0}], "other_minima": [{"uncorrected_energy_over_this_in_hse06_ev": 0.25, "unpaired_electrons": 1}], "unpaired_electrons_tried_in_either_method": [1, 3], "starts": {"HSE06": 3, "r²SCAN": 17}, "largest_force_ev_per_angstrom": 0.025, "relaxed_positions_of_atoms_that_moved_over_0.15_angstrom": {"O52": [3.05, 9.96, 2.71], "O62": [6.95, 1.82, 11.0], "O71": [7.92, 4.21, 10.27], "Ni109": [5.94, 1.07, 1.51]}}, {"charge": "0", "unpaired_electrons": 2, "carriers": "on or beside the defect", "lowest_of_the_charges_tried_at_fermi_levels": "above 4.54 eV", "formation_energy_in_r2scan_ev": 2.14, "bonds_of_the_added_Ni": "O at 2.07, O at 2.08, O at 2.18, Zr at 2.71 Å", "atoms_with_most_spin": [{"atom": "Ni109", "spin": 1.34}, {"atom": "Zr80", "spin": 0.17, "from_the_added_atom_angstrom": 2.7, "bonds": "O at 2.01, O at 2.07, O at 2.13, O at 2.16, O at 2.22, O at 2.42, Ni at 2.71 Å"}, {"atom": "Zr99", "spin": 0.1, "from_the_added_atom_angstrom": 3.6, "bonds": "O at 2.00, O at 2.06, O at 2.08, O at 2.13, O at 2.14, O at 2.28 Å"}], "other_minima": [{"uncorrected_energy_over_this_in_hse06_ev": 0.05, "unpaired_electrons": 0}, {"uncorrected_energy_over_this_in_hse06_ev": 0.15, "unpaired_electrons": 0}], "unpaired_electrons_tried_in_either_method": [0, 2], "starts": {"HSE06": 3, "r²SCAN": 20}, "largest_force_ev_per_angstrom": 0.042, "relaxed_positions_of_atoms_that_moved_over_0.15_angstrom": {"O3": [2.77, 1.56, 4.36], "O13": [2.45, 1.56, 0.38], "O52": [3.06, 9.98, 2.69], "O62": [7.05, 1.87, 10.87], "O69": [3.54, 3.08, 2.53], "Ni109": [5.74, 1.1, 1.34]}}]}